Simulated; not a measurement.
{"formula": "Fe5Ga3", "space_group": "Cmmm", "property": "relaxed structure and formation energy", "method": {"name": "r²SCAN", "program": "dft", "known_error": "On magnetic metals in our tests, it missed measured formation enthalpies by 0.08 eV per atom and volumes by 2% on average. Its competing phases and elements may have used one too. Put on one zero, their energies agreed within 0.13 meV per atom in nine of ten, but about one magnetic run in fifty ended in another state."}, "notes": ["A learned potential took the relaxation's first steps, and DFT finished it. No distortion of lower symmetry was looked for, except any that an order of spins or orbitals brings, so the crystal may be unstable against one.", "The hull is built from a list of measured and predicted phases of these elements, in the same method. Most of those were relaxed by a learned potential and then loosely by DFT, which in a few left the potential's cell as it was.", "In our tests the cohesive energies of 22 transition metals missed by 0.4 eV per atom on average, and a compound carries its elements' errors in proportion.", "The states at the Fermi level are averaged over about 0.1 eV.", "A label such as Fe1 counts that element's sites, in the structure's order.", "The formation energy is relative to ferromagnetic bcc Fe and α-Ga.", "Our list of phases has no other structure of this formula, so none was compared.", "r²SCAN puts the magnetic metals Cr, Fe and Co too low in energy beside many of their compounds, so one that has been made can seem unstable, most of all where that element is among its competing phases. In our tests, the formation energies of CoSb, Co₂P, Zr₂Co, HfCo₂, FeGe, FeSi and Cr₃Si lay about 0.1 to 0.2 eV per atom above measured ones, but those of Pt's alloys with Cr or Fe (CrPt₃, FePt, FePt₃ and Fe₃Pt) lay about as far below.", "r²SCAN can give a metal moments that are too large, or that the real one lacks, and can choose the wrong order."], "structure": {"cell": {"a": 7.571, "b": 7.738, "c": 3.471}, "sites": [["Fe", "2a", 0, 0, 0], ["Fe", "4e", 0.25, 0.25, 0], ["Fe", "4h", 0.2499, 0, 0.5], ["Ga", "2b", 0.5, 0, 0], ["Ga", "4j", 0, 0.2368, 0.5]], "relaxed_in": "r²SCAN", "before_relaxation": {"source": "a calculated one from the Alexandria database", "space_group": "Cmmm", "cell": {"a": 7.301, "b": 7.502, "c": 3.645}, "sites": [["Fe", "2a", 0, 0, 0], ["Fe", "4e", 0.25, 0.25, 0], ["Fe", "4h", 0.2572, 0, 0.5], ["Ga", "2b", 0.5, 0, 0], ["Ga", "4j", 0, 0.2319, 0.5]]}}, "values": {"formation_energy_eV_per_atom": -0.094, "energy_above_hull_meV_per_atom": 27, "cohesive_energy_eV_per_atom": 4.07, "band_gap_eV": 0.0, "states_at_fermi_level_per_eV_per_atom": 0.36, "unenhanced_sommerfeld_coefficient_mJ_per_K2_per_mol_of_atoms": 0.86, "density_g_per_cm3": 7.98, "volume_Å3_per_atom": 12.71, "magnetic_order": "ferromagnetic", "kind_of_order_is_decided_in_this_method": true, "net_moment_μB_per_formula_unit": 13.05, "dimensions_of_bonding": 3, "is_polar": false, "nearest_neighbours_Å": {"Fe–Ga": 2.52, "Fe–Fe": 2.57}, "neighbours": {"Fe1": "4 Ga at 2.52 Å and 8 Fe (4 at 2.57 and 4 at 2.71 Å) [cuboctahedron]", "Fe2": "6 Ga (4 at 2.57 and 2 at 2.71 Å) and 6 Fe (4 at 2.60 and 2 at 2.71 Å) [cuboctahedron]", "Fe3": "6 Fe (2 at 2.57 and 4 at 2.60 Å) and 6 Ga (2 at 2.57, 2 at 2.63 and 2 at 2.78 Å) [cuboctahedron]", "Ga1": "8 Fe (4 at 2.57 and 4 at 2.71 Å) and 4 Ga at 2.68 Å [cuboctahedron]", "Ga2": "10 Fe at 2.52 to 2.78 Å and 2 Ga at 2.68 Å [cuboctahedron]"}, "lowest_mixture_of_other_formulas": [{"formula": "Fe3Ga", "space_group": "Pm-3m", "share_of_atoms": 0.611, "formation_energy_eV_per_atom": -0.126, "structure_is_from": "the Materials Project"}, {"formula": "Fe3Ga4", "space_group": "C2/m", "share_of_atoms": 0.389, "formation_energy_eV_per_atom": -0.113, "structure_is_from": "the Materials Project"}], "energy_above_that_mixture_meV_per_atom": 27}, "run_times": {"relaxation_and_ground_state": ["The learned potential PET-OMat, first guess at the structure, which DFT may not use (8 atoms): 6 s on 4 vCPUs (AMD EPYC).", "r²SCAN single point, 10 runs (8 atoms): from 5 s (120 k-points, spin-polarised) to 25 s (300 k-points, spin-polarised, light settings) on 4 vCPUs, summing to 2.3 min.", "r²SCAN single point, 13 runs (16 atoms, spin-polarised): from 9 s (150 k-points, light settings) to 36 s (440 k-points) on 16 vCPUs (AMD EPYC), summing to 3.4 min.", "r²SCAN relaxation, 2 runs (8 atoms, spin-polarised): 35 s (900 k-points, 6 steps) and 83 s (350 k-points, 9 steps) on 4 vCPUs.", "r²SCAN relaxation, 3 runs (spin-polarised): from 11 s (8 atoms, 360 k-points, 2 steps) to 25 s (16 atoms, 192 k-points, 6 steps) on 16 vCPUs (AMD EPYC), summing to 54 s.", "r²SCAN single point with band energies (8 atoms, 900 k-points, bands at 317 k-points, spin-polarised): 39 s on 4 vCPUs (Intel Xeon).", "Together these used 90 vCPU-minutes."]}}